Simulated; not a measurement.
{"formula": "Fe2CoSi", "space_group": "Immm", "property": "magnetic moments under pressure", "method": {"name": "r²SCAN, from cells of slightly less and more volume with the shape and atoms relaxed, at 0 K", "program": "dft", "known_error": "In our tests of r²SCAN on three strongly magnetic metals, the net moment's fall with pressure was within 12% of the measured one in two of them, but three times too small in YFe₂, and in 29 crystals whose d ln m/d ln V was 1 or more, another meta-GGA found no magnetic order in half, and typically differed by a factor of two in the rest."}, "notes": ["The remaining notes are on the crystal's structure and ground state.", "r²SCAN puts the magnetic metals Cr, Fe and Co too low in energy beside many of their compounds, so one that has been made can seem unstable, most of all where that element is among its competing phases.", "r²SCAN can give a metal moments that are too large, or that the real one lacks, and can choose the wrong order."], "caution": "The crystal's structure or ground state is in some doubt; see the notes after the results.", "values": {"log_moment_slope_with_log_volume": 0.72, "hydrostatic_bulk_modulus_GPa": 196}, "structure": {"cell": {"a": 2.896, "b": 3.879, "c": 7.921}, "sites": [["Fe", "4i", 0, 0, 0.2469], ["Co", "2b", 0, 0.5, 0.5], ["Si", "2d", 0.5, 0, 0.5]], "relaxed_in": "r²SCAN", "starting_structure": "a calculated one from the Alexandria database"}, "ground_state": {"method": "r²SCAN", "program": "dft", "energy_above_hull_meV_per_atom": 78, "magnetic_order": "ferromagnetic"}, "notes_on_the_results": {"notes": ["With 2% less and more volume (steps of 0.02 in ln V), and the shape and atoms relaxed, in the same magnetic order, the pressure changes by +4.10 and −3.73 GPa, which is a bulk modulus of 196 GPa. Each 1% of volume changes a by 0.33%, b by 0.32% and c by 0.36%.", "The integral of the spin density's size, which is 1.78 μB per atom, changes by −1.46% when squeezed and by +1.42% when stretched, so d ln m/d ln V is 0.72. The net moment changes by −0.085 and +0.082 μB per formula unit.", "The remaining notes are on the crystal's structure and ground state.", "Another structure of this formula, one from the Materials Project in space group F-43m, lies 65 meV per atom below the crystal."]}, "run_times": {"this_property": ["r²SCAN relaxation in a fixed cell, 8 runs (4 atoms, 5,488 k-points, spin-polarised): from 15 s (2 steps) to 30 s (3 steps) on 16 vCPUs, summing to 3.1 min."]}}